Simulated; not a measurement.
{"film": "amorphous InGaZnO₄ (cooled at 270 K/ps)", "defect": "one added H", "method": "Plane-wave PAW DFT in VASP 6.6.1, with the potentials In_d, Ga_d_GW, Zn, O and H, at 450 eV, in a periodic amorphous cell of about 72 metal atoms, made self-consistent at the one k-point (¼, ¼, ¼). Each run begins with a rough one in PBEsol, which in a charged cell gives a BRMIX warning, as it starts from neutral atoms. Every run is a single point at a structure that r²SCAN relaxed in our DFT code, in a cell that a learned potential had quenched. A defect's structure is a minimum from a search about one site. It needn't be the lowest there, nor its charge the stable one. The cell has one defect for about 100 O, and a uniform background cancels any charge. Its O are matched to the perfect film's by the least movement, which also names any vacant site, and a distance from the defect is from the nearest of that site and its H. r²SCAN and LAK are meta-GGAs, and HSE06 is a screened hybrid. A quadrupole coupling, as NMR sees it, is C_Q = eQV_zz/h, where V_zz is the largest principal value in size of the electric field gradient at the nucleus, with the atoms at rest and no spin. η is that tensor's asymmetry, from 0 to 1, and near 1 the sign of C_Q means little. Q is 2.85783 for ²H, −25.58 for ¹⁷O, 772 for ¹¹⁵In, 107 for ⁷¹Ga and 122 for ⁶⁷Zn, in mb (Pyykkö, Mol. Phys. 116, 1328, 2018), the last good to 8%. The cores are frozen, so their polarisation is left out. The atoms described are any H, any hydroxyl's O, the nearest metal to any H on metal and, where electrons are trapped, the nearby metal or pair of metals whose spheres gain most s electrons in r²SCAN. Beside an H, those must also match the metals that hold the electrons in our DFT code. If that leaves no O or no metal, the most changed one is added, which is that within 4 Å whose 1s level the defect moves most, up or down. In, Ga and Zn count as bonded to O within 2.65, 2.35 and 2.5 Å, and to H within 2.45, 2.2 and 2.25, and H to O within 1.3.", "film's_making": "The film is modelled by 8 cubic, periodic and stoichiometric cells of 168 atoms, with no surface and no hydrogen of their own. A learned potential cooled each from a melt, at 270 K/ps from 1,900 to 700 K, at no pressure. r²SCAN relaxed the cells to zero pressure, though a cube keeps a shear stress of about 1 GPa, and aged them: it put a vacancy (neutral, and +2) or a proton at each O, or a hydride beside each metal atom, relaxed, undid that and relaxed again, and kept any form that was over 0.04 eV lower with no O–O or metal–metal bond. A wider search can still find lower ones. A sputtered or ALD film isn't made so, and its structure may differ.", "known_errors": "Against PySCF's r²SCAN with all electrons in 11 small molecules, the gradients at In, Ga and Zn were on average 10 to 12% too small with the usual potentials, and 2 to 4% with semicore ones, which free the next s and p shells. With either they were about 4% too small at O, and 3% too large at H. In four cells of amorphous InGaZnO₄, semicore potentials raised In's by 10%, Ga's by 9% and Zn's by 4%. No value here is corrected for that. In five defects' cells with the usual potentials, a cutoff of 600 eV or four k-points moved an element's in r²SCAN by under 1% on average. No larger cell was tried, and no second code has repeated a film.", "lab_check": "Against seven measured couplings of Zn, Ga and O in crystalline oxides and hydroxides, r²SCAN's median miss was 20%, which misses our bar of 15%, LAK's 20% and HSE06's 18%. r²SCAN's were 20 to 26% too small at three Ga, 43% at the one Zn, and up to 17% too large at three O. With semicore potentials, which we tried afterwards, its median miss was 18%. We found none at In or H, or in a film.", "series": "Quadrupole couplings: added H atoms in amorphous InGaZnO₄ (cooled at 270 K/ps)", "cell": {"name": "cell 5, site 145", "atoms_with_no_defect": "In24 Ga24 Zn24 O96", "side_Å": 12.91, "film's_density_g/cm³": 5.75}, "charge": "+1", "hydrogen_is": "a hydroxyl", "atoms_within_4_Å_of_the_defect_or_described_below,_by_their_numbers_in_this_cell,_xyz_in_Å": "H 168: 0.00 0.00 0.00; O 166: 0.78 -0.40 -0.44; O 111: -1.47 0.83 0.78; Zn 70: -0.28 2.17 0.45; Ga 46: -2.07 -0.93 0.70; O 139: -0.76 -1.73 1.67; O 119: -2.05 -0.95 -1.19; Zn 51: 0.58 -2.45 0.47; Zn 52: 0.56 -1.25 -2.31; In 6: 2.45 0.85 -0.74; O 127: 1.29 2.69 -0.43; O 96: -0.18 -2.92 -1.43; O 85: 2.39 -2.11 1.29; O 148: 2.49 -0.55 -2.43; O 145: 0.98 1.59 -3.20; Zn 69: -2.43 1.87 2.22; O 161: 3.35 1.32 1.18; O 94: -0.82 3.10 2.10; O 133: -0.68 -0.83 -3.74; Ga 30: -2.13 -2.80 -1.70", "about_this_form": ["A wider search in r²SCAN has since found a lower form at this site and charge."], "nuclei": [{"nucleus": "²H of atom 168", "is": "a hydroxyl's H", "neighbours_(and_how_many_O_each_metal_has)": "nearest O at 0.978 and 1.86 Å; its O has Zn at 2.06 Å (4 O), In at 2.11 Å (5 O), Zn at 2.26 Å (5 O)", "C_Q_MHz": {"r²SCAN": 0.247, "LAK": 0.247, "HSE06": 0.248}, "η": {"r²SCAN": 0.13, "LAK": 0.14, "HSE06": 0.13}}, {"nucleus": "¹⁷O of atom 166", "is": "a hydroxyl's O", "neighbours_(and_how_many_O_each_metal_has)": "Zn at 2.06 Å (4 O), In at 2.11 Å (5 O), Zn at 2.26 Å (5 O); H at 0.978 Å", "from_the_defect_Å": 0.98, "in_the_perfect_film": "Zn at 2.01 Å (4 O), Zn at 2.03 Å (4 O), Zn at 2.03 Å (4 O), In at 2.06 Å (5 O)", "moved_from_there_Å": 0.29, "in_the_perfect_film_in_r²SCAN": {"C_Q_MHz": 1.78, "η": 0.97}, "C_Q_MHz": {"r²SCAN": -5.4, "LAK": -5.62, "HSE06": -5.48}, "η": {"r²SCAN": 0.91, "LAK": 0.8, "HSE06": 0.94}}, {"nucleus": "⁶⁷Zn of atom 70", "is": "the most changed metal within 4 Å", "neighbours": "O at 1.83, 1.88 and 1.97 Å; nearest metal Zn at 2.80 Å", "from_the_defect_Å": 2.24, "in_the_perfect_film": "O at 1.89, 2.01, 2.06 and 2.22 Å; nearest metal Zn at 2.94 Å", "moved_from_there_Å": 0.69, "in_the_perfect_film_in_r²SCAN": {"C_Q_MHz": 42.6, "η": 0.48}, "C_Q_MHz": {"r²SCAN": 49.2, "LAK": 50.0, "HSE06": 50.5}, "η": {"r²SCAN": 0.62, "LAK": 0.59, "HSE06": 0.66}}], "other_atoms_within_4_Å": {"columns": "the atom (and its neighbours), its distance from the defect in Å, C_Q in MHz in the perfect film in r²SCAN, the same here in r²SCAN, LAK and HSE06, and η here in r²SCAN", "rows": ["O 111 (GaZn2, was GaZn3) 1.86 -3.27 -5.12 -4.88 -5.26 0.82", "Ga 46 (4 O, was 5 O) 2.38 -15.4 16.5 16.5 16.9 0.93", "O 139 (InGaZn) 2.52 6.23 6.73 6.28 6.92 0.32", "O 119 (Ga3) 2.55 3.61 4.27 4.05 4.42 0.76", "Zn 51 (5 O, was 4 O) 2.56 13.6 11.8 12.1 12.3 0.44", "Zn 52 (4 O) 2.68 20.9 22.9 23.4 23.3 0.28", "In 6 (5 O) 2.69 367 317 313 333 0.59", "O 127 (InGaZn, was InGa2Zn) 3.01 2.90 3.40 3.25 3.43 0.18", "O 96 (GaZn3) 3.25 -3.23 -3.15 -3.12 -3.22 0.27", "O 85 (GaZn3) 3.44 1.23 -1.24 -1.20 -1.29 0.45", "O 148 (In3Zn) 3.52 1.60 -1.81 -1.74 -1.93 0.62", "O 145 (In2Ga) 3.71 5.24 4.77 4.55 4.89 0.50", "Zn 69 (4 O) 3.79 17.9 21.4 21.9 21.8 0.12", "O 161 (InGa2) 3.79 3.56 3.97 3.76 4.15 0.72", "O 94 (InZn3) 3.84 -1.52 1.64 1.58 1.69 0.24", "O 133 (In2Zn) 3.89 4.83 4.79 4.58 4.93 0.31", "Ga 30 (5 O) 3.90 -22.2 -17.5 -17.7 -18.0 0.66"]}, "run_times": ["r²SCAN ground state, with core levels and field gradients, in VASP, 2 runs (168 to 169 atoms): 610 to 704 s each on 16 vCPUs (AMD EPYC, Intel Xeon).", "LAK ground state, with core levels and field gradients, in VASP (169 atoms): 664 s on 16 vCPUs (Intel Xeon).", "HSE06 ground state, with core levels and field gradients, in VASP (169 atoms): 4,300 s on 16 vCPUs (AMD EPYC)."]}